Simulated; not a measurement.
{"formula": "La2Pd3ZnGa4", "space_group": "P-4m2", "property": "relaxed structure and formation energy", "method": {"name": "r²SCAN", "program": "dft", "known_error": "On alloys and other crystals with few anions or none in our tests, it missed measured formation enthalpies by 0.05 eV per atom and volumes by 1.5% on average. Its competing phases and elements may have used any of our builds. Put on one zero, their energies agreed within 0.13 meV per atom in nine of ten, but about one magnetic run in fifty ended in another state."}, "notes": ["A learned potential took the relaxation's first steps, and DFT finished it. No distortion of lower symmetry was looked for, except any that an order of spins or orbitals brings, so the crystal may be unstable against one.", "The hull is built from a list of measured and predicted phases of these elements, in the same method. Most of those were relaxed by a learned potential and then loosely by DFT, which in a few left the potential's cell as it was.", "In our tests the cohesive energies of 22 transition metals missed by 0.4 eV per atom on average, and a compound carries its elements' errors in proportion.", "The states at the Fermi level are averaged over about 0.1 eV.", "A label such as Pd1 counts that element's sites, in the structure's order.", "Our list of phases has no other structure of this formula, so none was compared."], "values": {"formation_energy_eV_per_atom": -0.79, "energy_above_hull_meV_per_atom": 21, "cohesive_energy_eV_per_atom": 4.09, "band_gap_eV": 0.0, "states_at_fermi_level_per_eV_per_atom": 0.69, "unenhanced_sommerfeld_coefficient_mJ_per_K2_per_mol_of_atoms": 1.62, "density_g_per_cm3": 7.95, "volume_Å3_per_atom": 19.65, "magnetic_order": "none", "dimensions_of_bonding": 3, "is_polar": false, "nearest_neighbours_Å": {"Pd–Ga": 2.5, "Zn–Ga": 2.56, "La–Ga": 3.33}, "neighbours": {"La": "8 Ga (4 at 3.33 and 4 at 3.37 Å), 6 Pd (4 at 3.35 and 2 at 3.37 Å) and 2 Zn at 3.37 Å", "Pd1": "4 Ga at 2.56 Å, 4 Zn at 3.10 Å and 4 La at 3.37 Å [distorted cuboctahedron]", "Pd2": "5 Ga (1 at 2.50 and 4 at 2.54 Å) and 4 La at 3.35 Å", "Zn": "4 Ga at 2.56 Å, 4 Pd at 3.10 Å and 4 La at 3.37 Å [distorted cuboctahedron]", "Ga1 and Ga2": "4 Pd at 2.54 Å, 4 Ga at 3.10 Å and 4 La at 3.37 Å", "Ga3": "3 Pd (1 at 2.50 and 2 at 2.56 Å), 2 Zn at 2.56 Å and 4 La at 3.33 Å"}, "lowest_mixture_of_other_formulas": [{"formula": "La2Pd3Ga5", "space_group": "Ibam", "share_of_atoms": 0.75, "formation_energy_eV_per_atom": -0.854, "structure_is_from": "Alexandria"}, {"formula": "LaPd2Zn3", "space_group": "P6/mmm", "share_of_atoms": 0.2, "formation_energy_eV_per_atom": -0.64, "structure_is_by_analogy": true}, {"formula": "LaGa2", "space_group": "P6/mmm", "share_of_atoms": 0.025, "formation_energy_eV_per_atom": -0.819, "structure_is_from": "the Materials Project"}, {"formula": "LaPdGa", "space_group": "Pnma", "share_of_atoms": 0.025, "formation_energy_eV_per_atom": -0.89, "structure_is_by_analogy": true}], "energy_above_that_mixture_meV_per_atom": 21}, "structure": {"cell": {"a": 4.378, "c": 10.252}, "sites": [["La", "2g", 0, 0.5, 0.2496], ["Pd", "1a", 0, 0, 0], ["Pd", "2g", 0, 0.5, 0.626], ["Zn", "1b", 0.5, 0.5, 0], ["Ga", "1c", 0.5, 0.5, 0.5], ["Ga", "1d", 0, 0, 0.5], ["Ga", "2g", 0, 0.5, 0.8697]], "relaxed_in": "r²SCAN", "before_relaxation": {"source": "a calculated one from the Alexandria database", "space_group": "P-4m2", "cell": {"a": 4.35, "c": 10.58}, "sites": [["La", "2g", 0, 0.5, 0.2528], ["Pd", "1a", 0, 0, 0], ["Pd", "2g", 0, 0.5, 0.6301], ["Zn", "1b", 0.5, 0.5, 0], ["Ga", "1c", 0.5, 0.5, 0.5], ["Ga", "1d", 0, 0, 0.5], ["Ga", "2g", 0, 0.5, 0.8685]]}}, "notes_on_the_results": {"notes": ["The formation energy is relative to double hcp La, fcc Pd (ferromagnetic in r²SCAN, unlike the real metal; the moments lower that metal by about 10 meV per Pd atom), hcp Zn and α-Ga.", "No lower state came from starting with parallel or opposed spins."]}, "run_times": {"relaxation_and_ground_state": ["The learned potential PET-MAD, first guess at the structure, which DFT may not use (10 atoms): 10 s on 4 vCPUs (Intel Xeon).", "r²SCAN single point, 8 runs (10 atoms): from 14 s (196 k-points, light settings) to 43 s (192 k-points, spin-polarised, light settings) on 4 vCPUs, summing to 3.6 min.", "r²SCAN single point, 4 runs (20 atoms, spin-polarised, light settings): from 20 s (98 k-points) to 31 s (96 k-points) on 16 vCPUs (AMD EPYC), summing to 1.7 min.", "r²SCAN relaxation (10 atoms, 196 k-points, 5 steps): 51 s on 4 vCPUs (Intel Xeon).", "r²SCAN single point with band energies (10 atoms, 256 k-points, bands at 115 k-points): 15 s on 16 vCPUs (AMD EPYC).", "Together these used 50 vCPU-minutes."]}}